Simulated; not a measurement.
{"material": "amorphous BaTiO₃ on GaN", "family": "amorphous insulators on GaN and silicon carbide", "design": {"channel": "GaN", "host": "Ti", "guest": "Ba", "share": 0.5, "nitrogen": 0}, "what": "one cell of amorphous BaTiO₃", "formula": "Ba20Ti20O60", "method": "Quenched from the melt with the learned potential PET-MAD, which also gave the vibrations, and relaxed with its cell in r²SCAN (our DFT code). The gap with vibrations is from one snapshot, so its difference from the gap at rest is noisy. A gap is at Γ. It passes over one filled level for every 20 anions, and up to as many empty ones that are spread over fewer than ten atoms. The optical permittivity is from r²SCAN in VASP.", "check_against_measurements": {"summary": "Barriers for holes were compared with 18 photoemission values from three groups, mostly of simple oxides on GaN. A change of insulator within one group's values was 0.63 eV off, against 1.03 eV for predicting no change, but among the metal oxides alone it was hardly better than predicting no change. Barriers for electrons failed the same check (1.6 eV off, no better than no change), and oxynitrides, the interface's own dipole and the other properties are unchecked.", "properties": {"barrier for holes": {"bar": "missed, with an error in a change of 0.63 eV, where 0.5 was allowed and predicting no change gives 1.03", "least_change_taken_as_resolved": "0.65 eV"}}, "failed": {"barrier for electrons": "an error in a change of 1.63 eV, against a bar of 0.50 and 1.60 for predicting no change"}}, "known_limit": "Against 12 measured cases on GaN and SiC, ten of this method's conduction edges were within about 0.8 eV, as often high as low. MgO's was about 3 eV too low, and that of an oxide of Al and Ti 1.5 eV too high. So a change in the barrier for electrons between insulators was no better than predicting none.", "caveats": ["By our own rule, a cell is partly crystallised if its cations' strongest Bragg peak is over half a perfect crystal's. Glassy ones have 0.15 to 0.4 of it, and some lie between.", "The hybrid's gaps of these glasses can miss those of real films by about 2 eV either way. Silica's is 9.9 eV against a measured 8.9 (Afanas'ev and Stesmans, 2000), and MgO's barriers on GaN are 2.3 eV for holes and 0.1 for electrons, against a measured 1.2 and 2.8 (Supardan and colleagues, 2019)."], "quench_ps": 13.8, "partly_crystallised": false, "density_g_cm3": 4.19, "optical_permittivity_zz": 3.356, "gap_ev": {"r2scan": 3.756, "hse06": 4.95, "dielectric_dependent_pbe0": 6.133, "dielectric_dependent_pbe0_with_vibrations": 5.89}, "cations": {"Ba": {"anions_around": 6.35, "median_bond_angstrom": 2.743}, "Ti": {"anions_around": 4.55, "median_bond_angstrom": 1.862}}, "largest_force_left_ev_angstrom": 0.043, "structure_from_learned_potential": {"lattice_angstrom": [[12.28, 0.0, 0.0], [0.0, 12.28, 0.0], [0.0, 0.0, 12.28]], "sites_fractional": [["O", 0.7903, 0.9189, 0.9584], ["Ba", 0.6647, 0.2877, 0.5088], ["Ba", 0.1589, 0.7572, 0.812], ["Ba", 0.0037, 0.6837, 0.2116], ["O", 0.4688, 0.319, 0.4383], ["O", 0.031, 0.9664, 0.0004], ["O", 0.8336, 0.8151, 0.1873], ["Ba", 0.6741, 0.1174, 0.0092], ["Ba", 0.8762, 0.8401, 0.5626], ["Ti", 0.3181, 0.3894, 0.7936], ["O", 0.4288, 0.3358, 0.8823], ["O", 0.8949, 0.5085, 0.1212], ["Ba", 0.5937, 0.5513, 0.6224], ["Ti", 0.1258, 0.9008, 0.1065], ["O", 0.9662, 0.9351, 0.7728], ["O", 0.4044, 0.5203, 0.7488], ["O", 0.4245, 0.5432, 0.0118], ["O", 0.6188, 0.3388, 0.7097], ["Ba", 0.8815, 0.0191, 0.2298], ["O", 0.9967, 0.6021, 0.4913], ["Ti", 0.5982, 0.8918, 0.6007], ["Ba", 0.6472, 0.7686, 0.2924], ["O", 0.6624, 0.7428, 0.0522], ["O", 0.3986, 0.1028, 0.2843], ["O", 0.4493, 0.857, 0.2502], ["Ti", 0.679, 0.0126, 0.4235], ["O", 0.6577, 0.3071, 0.9383], ["Ti", 0.9075, 0.1456, 0.4954], ["O", 0.8784, 0.1223, 0.9085], ["Ba", 0.5054, 0.8686, 0.8896], ["O", 0.5476, 0.5986, 0.2364], ["O", 0.1813, 0.9268, 0.6622], ["Ti", 0.0922, 0.46, 0.8384], ["O", 0.9846, 0.3929, 0.9269], ["O", 0.4769, 0.9097, 0.6816], ["O", 0.8076, 0.5429, 0.6465], ["O", 0.9682, 0.6891, 0.7037], ["Ba", 0.6438, 0.518, 0.0487], ["O", 0.2711, 0.2758, 0.4061], ["O", 0.2552, 0.9707, 0.1369], ["O", 0.677, 0.7723, 0.6352], ["Ti", 0.1268, 0.5699, 0.4163], ["Ti", 0.302, 0.5555, 0.6228], ["O", 0.2797, 0.1803, 0.0565], ["Ti", 0.5432, 0.4703, 0.3068], ["O", 0.1929, 0.6842, 0.3576], ["Ba", 0.1703, 0.1264, 0.2841], ["O", 0.3571, 0.7281, 0.8874], ["O", 0.2031, 0.3671, 0.8926], ["Ba", 0.1218, 0.295, 0.5818], ["O", 0.1153, 0.1364, 0.7353], ["O", 0.0575, 0.913, 0.2324], ["Ti", 0.561, 0.28, 0.8324], ["O", 0.7028, 0.9984, 0.5783], ["O", 0.3129, 0.3012, 0.6837], ["O", 0.6404, 0.4791, 0.4161], ["O", 0.5552, 0.1187, 0.4469], ["O", 0.7828, 0.9112, 0.3936], ["O", 0.0057, 0.4431, 0.7077], ["Ba", 0.0803, 0.2033, 0.974], ["O", 0.9831, 0.026, 0.5559], ["O", 0.8758, 0.2458, 0.5914], ["O", 0.8952, 0.696, 0.9967], ["O", 0.5697, 0.6473, 0.8513], ["O", 0.4113, 0.5169, 0.5257], ["Ba", 0.3485, 0.089, 0.7228], ["Ti", 0.4153, 0.1662, 0.4221], ["Ti", 0.0674, 0.0121, 0.683], ["Ti", 0.336, 0.0484, 0.0384], ["O", 0.4845, 0.0232, 0.0771], ["Ba", 0.8283, 0.3369, 0.7855], ["Ti", 0.7957, 0.7923, 0.0506], ["O", 0.3351, 0.0812, 0.5071], ["Ba", 0.3242, 0.8609, 0.5035], ["O", 0.0801, 0.4932, 0.3045], ["Ba", 0.9344, 0.3507, 0.2591], ["O", 0.633, 0.0044, 0.2597], ["O", 0.2768, 0.6932, 0.6218], ["Ba", 0.776, 0.6954, 0.8066], ["Ti", 0.3457, 0.4042, 0.4282], ["O", 0.3189, 0.9902, 0.9094], ["Ba", 0.3864, 0.3537, 0.0978], ["O", 0.5797, 0.3781, 0.2011], ["O", 0.3764, 0.4658, 0.2983], ["O", 0.2065, 0.5006, 0.7353], ["O", 0.5527, 0.1332, 0.8423], ["O", 0.0085, 0.1896, 0.168], ["O", 0.5624, 0.89, 0.4576], ["Ti", 0.9491, 0.5653, 0.6325], ["O", 0.8034, 0.5164, 0.904], ["O", 0.01, 0.2054, 0.413], ["O", 0.1525, 0.7623, 0.0849], ["Ti", 0.9164, 0.9853, 0.9056], ["Ti", 0.4333, 0.6059, 0.8786], ["Ba", 0.3458, 0.6758, 0.1854], ["O", 0.2138, 0.4791, 0.5074], ["Ti", 0.4887, 0.9933, 0.2282], ["O", 0.0651, 0.5821, 0.9113], ["O", 0.7854, 0.1314, 0.4039], ["Ti", 0.9236, 0.5335, 0.9821]]}, "structure_after_r2scan": {"lattice_angstrom": [[12.468, 0.249, 0.246], [0.249, 12.194, 0.138], [0.246, 0.138, 12.168]], "sites_fractional": [["O", 0.8171, 0.9275, 0.9948], ["Ba", 0.6528, 0.2672, 0.5098], ["Ba", 0.1564, 0.7459, 0.8149], ["Ba", 0.0112, 0.6613, 0.1791], ["O", 0.4615, 0.3099, 0.4489], ["O", 0.0503, 0.9748, 0.9922], ["O", 0.8249, 0.7811, 0.1942], ["Ba", 0.678, 0.1106, 0.024], ["Ba", 0.8815, 0.8413, 0.5777], ["Ti", 0.3135, 0.3872, 0.7811], ["O", 0.4112, 0.2966, 0.8562], ["O", 0.8846, 0.4861, 0.1144], ["Ba", 0.5915, 0.532, 0.628], ["Ti", 0.1373, 0.8919, 0.0944], ["O", 0.9711, 0.9338, 0.7759], ["O", 0.3976, 0.517, 0.7479], ["O", 0.4236, 0.5302, 0.0094], ["O", 0.6265, 0.3344, 0.7162], ["Ba", 0.8879, 0.0013, 0.2145], ["O", 0.0048, 0.6323, 0.4959], ["Ti", 0.6095, 0.9434, 0.6226], ["Ba", 0.6477, 0.7655, 0.3089], ["O", 0.6568, 0.7555, 0.0346], ["O", 0.3788, 0.1221, 0.2771], ["O", 0.4583, 0.8872, 0.2972], ["Ti", 0.6944, 0.0136, 0.4108], ["O", 0.6142, 0.3056, 0.962], ["Ti", 0.9046, 0.1419, 0.4886], ["O", 0.8845, 0.1259, 0.9087], ["Ba", 0.5118, 0.8697, 0.8835], ["O", 0.5498, 0.6039, 0.2367], ["O", 0.1874, 0.9342, 0.6719], ["Ti", 0.086, 0.4572, 0.827], ["O", 0.9809, 0.3799, 0.9134], ["O", 0.473, 0.9488, 0.6807], ["O", 0.8032, 0.5804, 0.6285], ["O", 0.967, 0.6867, 0.7165], ["Ba", 0.6413, 0.5186, 0.0458], ["O", 0.2691, 0.2854, 0.3996], ["O", 0.2581, 0.9558, 0.1452], ["O", 0.6908, 0.8593, 0.7101], ["Ti", 0.1143, 0.566, 0.4069], ["Ti", 0.2975, 0.5614, 0.615], ["O", 0.2742, 0.1797, 0.0745], ["Ti", 0.5471, 0.4731, 0.3099], ["O", 0.1798, 0.654, 0.3109], ["Ba", 0.1642, 0.1272, 0.2783], ["O", 0.3608, 0.7278, 0.8865], ["O", 0.1941, 0.3573, 0.8722], ["Ba", 0.115, 0.2988, 0.5656], ["O", 0.1029, 0.143, 0.7313], ["O", 0.0537, 0.8816, 0.2128], ["Ti", 0.5593, 0.2662, 0.8349], ["O", 0.6925, 0.0559, 0.5642], ["O", 0.3028, 0.3205, 0.6587], ["O", 0.6368, 0.4734, 0.4225], ["O", 0.5359, 0.0949, 0.4022], ["O", 0.802, 0.9146, 0.4003], ["O", 0.0003, 0.4453, 0.6964], ["Ba", 0.0842, 0.201, 0.9774], ["O", 0.9829, 0.0231, 0.5569], ["O", 0.8634, 0.2459, 0.5794], ["O", 0.8812, 0.6806, 0.9907], ["O", 0.5668, 0.6314, 0.8404], ["O", 0.4119, 0.517, 0.5217], ["Ba", 0.3269, 0.1033, 0.7375], ["Ti", 0.3948, 0.1747, 0.4165], ["Ti", 0.0673, 0.0142, 0.6827], ["Ti", 0.3453, 0.0496, 0.0634], ["O", 0.491, 0.0444, 0.1037], ["Ba", 0.8353, 0.315, 0.7819], ["Ti", 0.792, 0.7844, 0.0545], ["O", 0.3252, 0.093, 0.5147], ["Ba", 0.3611, 0.881, 0.5165], ["O", 0.0463, 0.4748, 0.3277], ["Ba", 0.9063, 0.3359, 0.2659], ["O", 0.6561, 0.9969, 0.2555], ["O", 0.285, 0.7016, 0.6128], ["Ba", 0.7664, 0.6909, 0.8107], ["Ti", 0.3462, 0.4088, 0.4292], ["O", 0.3438, 0.0029, 0.928], ["Ba", 0.4166, 0.329, 0.0979], ["O", 0.5934, 0.3776, 0.2093], ["O", 0.3866, 0.4641, 0.2958], ["O", 0.1992, 0.5191, 0.7342], ["O", 0.5842, 0.1215, 0.8421], ["O", 0.9989, 0.1792, 0.169], ["O", 0.6027, 0.8834, 0.4881], ["Ti", 0.9462, 0.577, 0.6292], ["O", 0.7971, 0.498, 0.8965], ["O", 0.0111, 0.2023, 0.4128], ["O", 0.1645, 0.7559, 0.0538], ["Ti", 0.9284, 0.9882, 0.9116], ["Ti", 0.431, 0.6001, 0.875], ["Ba", 0.3474, 0.6711, 0.1744], ["O", 0.2133, 0.4896, 0.5004], ["Ti", 0.5027, 0.0184, 0.2633], ["O", 0.0562, 0.5688, 0.918], ["O", 0.7934, 0.137, 0.3845], ["Ti", 0.9138, 0.5139, 0.9742]]}, "run_times": ["r²SCAN and HSE06 on the channel's crystal in our DFT code (4 atoms): 11 s on 16 vCPUs (Intel Xeon).", "melt, quench and vibrations of the glass with PET-MAD, 6 runs (100 atoms): 1,839 to 3,179 s each on 4 vCPUs (AMD EPYC).", "r²SCAN relaxation of the glass in our DFT code, 6 runs (100 atoms): 161 to 1,033 s each on 16 vCPUs (AMD EPYC, Intel Xeon).", "levels of the glass in our DFT code, once with HSE06 and twice with dielectric-dependent PBE0, 6 runs (100 atoms): 462 to 707 s each on 16 vCPUs (AMD EPYC, Intel Xeon).", "melt and quench of the insulator on the channel with PET-MAD, 10 runs (277 atoms): 1,230 to 12,108 s each on 16 vCPUs (AMD EPYC, Intel Xeon).", "r²SCAN relaxation of the stack in our DFT code, 10 runs (367 atoms): 346 to 1,459 s each on 16 vCPUs (AMD EPYC, Intel Xeon)."]}